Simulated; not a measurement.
{"subject": "A step of wet etching: the Ge–Si bond of GeH₃–SiH₃, attacked in water by OH⁻, with 3 further water molecules", "context": "The cluster is a free molecule that stands for one site of SiGe, with no lattice to hold it. The etchant is met in TMAH, KOH and ammonia baths. Clusters and etchants are crossed systematically, so this needn't be a workable etch, and one step's rate isn't a film's etch rate.", "cluster_smiles": "[GeH3:1][SiH3:2]", "etchant_smiles": "[OH-:3]", "numbered_atoms": "1 is the centre, 2 leaves it, and 3 or an atom like it attacks. Protons on N, O, S and halogens are free to move, so the names are of the starting forms.", "total_charge": -1, "method": {"search": "A learned potential (OrbMol-v2), with a correction for the solvent that we fitted to DFT, searched at random for the complexes, intermediates and saddles, with protons passing directly or by way of the other molecules. It kept only paths on which the named etchant breaks the named bond, though a water may bind the centre too, and which leave the cluster's other bonds whole. So an attack by another of the molecules, on another bond or on a capping group may be faster. Most of that search ran on a quicker network that we taught to copy the potential, which then refined the lowest. All structures are closed shells, so no path by way of radicals, or of the solid's own electrons and holes, was searched.", "structures_and_vibrations": "B3LYP-D4 in PySCF, in a C-PCM continuum of water with SMD's radii (but at least 2 Å for metals), then converged the lowest candidates, followed each saddle downhill to both its ends by relaxations in short steps, and gave the vibrations, by differences of its forces. Its basis is def2-SVP on H to F, and def2-TZVP on heavier atoms without the main groups' f functions, with diffuse functions on N, chalcogens and halogens. Every structure, vibration and energy here is from DFT or beyond. ", "energies": "Final energies are single points by PySCF, in the def2-TZVPD basis with density fitting, in SMD's continuum of water at 25 °C, with SMD18's radii for Br and I and at least 2 Å for each metal. Elements past Kr have def2's scalar-relativistic core potentials, and there is no other relativity, no spin–orbit coupling and no counterpoise correction. The second continuum is C-PCM, with 1.2 times the van der Waals radii (1.32 Å for H, and at least 2.4 Å for metals) and no surface tensions. The values in a vacuum are on the same structures. There most ions with two or more negative charges don't bind their last electrons, which only the basis holds in. CCSD(T) is a composite estimate of its basis limit in a vacuum, with ωB97M-V's solvation energy added: Hartree–Fock in quadruple zeta, MP2's correlation extrapolated from triple and quadruple zeta (both by PySCF), and Psi4's DLPNO-CCSD(T) less its local MP2 in triple zeta, with its normal cut-offs, but for a tight one on pairs and looser ones on triples. The bases are jun-cc-pV(n+d)Z for H, B to F and Al to Cl, cc-pwCVnZ for the d block, and aug-cc-pwCVnZ less its highest diffuse shell for the heavier p block, with core potentials from Cu on. The d block's outer cores and the heavier p block's d shells are correlated, and other cores are frozen. On 14 small reactions of ours, the local approximation was 0.014 eV (0.6% of their mean size) from canonical CCSD(T) on average, and at most 0.04 eV (3%), and bound every complex a little too weakly.", "charges_and_bond_orders": "Charges, Wiberg's bond orders (both in intrinsic atomic orbitals) and frontier levels are ωB97M-V's in SMD. Atoms are numbered by their lines in that point's own structure, and angles are in degrees.", "free_energies": "A free energy adds to each method's energy the zero-point and thermal terms of a rigid rotor and harmonic oscillator, with Grimme's free-rotor entropy for soft modes, at 1 mol/L. Each state is the lowest arrangement that was found for it, with no symmetry number or entropy of conformers, so values are for one bond. Changes of conformer and of hydrogen bonds, the moves of protons away from an intermediate's centre or within the reactants' and products' complexes, and a metal's uptake of water are all taken to be fast.", "barriers_and_rates": "The barrier is the largest rise in free energy along the path, from the separate reactants, their complex, or any intermediate that is reached before that rise's top. B3LYP-D4, with estimated thermal terms, judges which minima off the path are so reached. But where such a minimum seemed deep enough to raise the barrier, and its way in lay within about 30 kJ/mol of that top, ωB97M-V at 25 °C settles it for all methods. Every method's barrier is along the path that is lowest by ωB97M-V, which needn't be its own lowest. Rates are Eyring's, with no tunnelling or recrossing. The continuum is that of pure water at 25 °C at every temperature, which is a rough stand-in for a hot or concentrated bath, and its own entropy is counted in the energy. Bringing molecules together costs a gas's entropy here, so a barrier from the separate reactants probably grows too fast with temperature, by roughly 15 kJ/mol in 100 K, and these rates give no reliable activation energy."}, "known_errors": "These calculations missed their check against measurements, in every method. On 31 measured rates of molecules in water, ωB97M-V's barriers are 13 kJ/mol (17%) off on average, which is over a hundredfold in rate. It orders 49 of 53 clearly different pairs of molecules' rates rightly, but its differences are about as far off as the measured ones are large. Against 19 etch rates of Si, Ge and their compounds, each taken as one site's barrier, it's 27 kJ/mol (30%) off, and orders only 16 of 21 clear pairs rightly, so it doesn't predict selectivities. Its 22 activation energies are 30 kJ/mol (51%) too low on average. No molecule tested an oxidation, fluoride's attack on Si, or any bond of Si or Ge but Si–O, and nothing tested HfO₂, ZrO₂, a low-k film or any III–V compound but AlN. For bonds of Ge, ωB97M-V rightly makes SiGe slower than Si in TMAH, but with a barrier 40 kJ/mol (46%) too high. That of Ge in H₂O₂ is 57 (83%) too high, which wrongly makes it slower than Si there, though it really etches far faster. Water's own path also runs in such a bath, so a barrier above water's doesn't mean that this etchant slows the step. In our own tests, three new searches in place of the one, with an earlier and less thorough way of following them up, moved 102 barriers by 4 kJ/mol (6%) on average, 13 of them by over 10, and by at most 26. Converging and vibrating the structures again in a triple-zeta basis on every atom moved 21 smaller cases' barriers by 1.2 kJ/mol (1.4%) on average, and by at most 4. The forces leave out the grid's response. Adding it, on a finer grid, moved 34 structures' free energies by 0.3 kJ/mol on average (0.4% of a typical barrier), and by at most 3.", "separate_reactants": {"about": "The zero of every level is the cluster alone at 1 mol/L, and the etchant together with its waters at 1 mol/L, each in the continuum.", "cluster": {"centre": "Ge2", "centre's_charge": 0.23, "centre's_neighbours": [{"atoms": "Ge2–Si1", "group": "SiH₃, which leaves", "length_ang": 2.39, "bond_order": 1.01, "charge": 0.43}, {"atoms": "Ge2–H6", "group": "H", "length_ang": 1.542, "bond_order": 0.97, "charge": -0.09, "angle_from_the_leaving_atom": 111}, {"atoms": "Ge2–H7", "group": "H", "length_ang": 1.542, "bond_order": 0.97, "charge": -0.09, "angle_from_the_leaving_atom": 111}, {"atoms": "Ge2–H8", "group": "H", "length_ang": 1.542, "bond_order": 0.97, "charge": -0.09, "angle_from_the_leaving_atom": 111}], "highest_filled_eV": -10.049, "lowest_empty_eV": 1.314}, "etchant_with_its_waters": {"molecules": "OH⁻ + 3 H₂O", "highest_filled_eV": -9.85}}, "mechanism": "direct: no adduct of the new group was found to lie on the path", "lowest_path_found": [{"point": "the reactants' complex", "molecules": "GeSiH₆ + OH⁻ + 3 H₂O", "free_energy_at_25_C_kJ_per_mol": {"ωB97M-V": 30.9, "PBE0-D3(BJ)": 30.3, "r²SCAN-D4": 30.5, "LC-ωPBE-D3(BJ)": 31.2, "CCSD(T)": 32.0, "ωB97M-V in C-PCM": 39.8}, "energy_without_thermal_terms_by_ωB97M-V_kJ_per_mol": -17.9, "centre": "Ge1", "centre's_charge": 0.22, "centre's_neighbours": [{"atoms": "Ge1–Si2", "group": "SiH₃, which leaves", "length_ang": 2.388, "bond_order": 1.01, "charge": 0.42}, {"atoms": "Ge1–H7", "group": "H", "length_ang": 1.543, "bond_order": 0.96, "charge": -0.09, "angle_from_the_leaving_atom": 112}, {"atoms": "Ge1–H8", "group": "H", "length_ang": 1.543, "bond_order": 0.97, "charge": -0.08, "angle_from_the_leaving_atom": 111}, {"atoms": "Ge1–H9", "group": "H", "length_ang": 1.543, "bond_order": 0.97, "charge": -0.08, "angle_from_the_leaving_atom": 111}], "imaginary_modes_counted_as_real_per_cm": ["8i"]}, {"point": "saddle 1", "what": "Between the two ends of its descents, Ge1–O6 forms and Ge1–Si2 breaks.", "unstable_mode_per_cm": "61i", "that_mode_mostly_changes": ["Ge1–Si2"], "free_energy_at_25_C_kJ_per_mol": {"ωB97M-V": 112.9, "PBE0-D3(BJ)": 113.7, "r²SCAN-D4": 115.6, "LC-ωPBE-D3(BJ)": 128.0, "CCSD(T)": 123.3, "ωB97M-V in C-PCM": 108.7}, "energy_without_thermal_terms_by_ωB97M-V_kJ_per_mol": 57.7, "centre": "Ge1", "centre's_charge": 0.66, "centre's_neighbours": [{"atoms": "Ge1–Si2", "group": "SiH₃, which leaves", "length_ang": 3.017, "bond_order": 0.38, "charge": -0.16}, {"atoms": "Ge1–O6", "group": "OH", "length_ang": 1.927, "bond_order": 0.54, "charge": -0.9, "hydrogen_bonds_accepted": 1, "angle_from_the_leaving_atom": 171}, {"atoms": "Ge1–H7", "group": "H", "length_ang": 1.533, "bond_order": 0.93, "charge": -0.11, "angle_from_the_leaving_atom": 87}, {"atoms": "Ge1–H8", "group": "H", "length_ang": 1.536, "bond_order": 0.92, "charge": -0.1, "angle_from_the_leaving_atom": 72}, {"atoms": "Ge1–H9", "group": "H", "length_ang": 1.529, "bond_order": 0.94, "charge": -0.1, "angle_from_the_leaving_atom": 88}], "other_imaginary_modes_counted_as_real_per_cm": ["12i"]}, {"point": "intermediate 1", "what": "an intermediate with the bond broken and a new group on the centre", "molecules": "GeH₄O + SiH₃⁻ + 3 H₂O", "free_energy_at_25_C_kJ_per_mol": {"ωB97M-V": 98.6, "PBE0-D3(BJ)": 103.3, "r²SCAN-D4": 102.1, "LC-ωPBE-D3(BJ)": 118.1, "CCSD(T)": 105.2, "ωB97M-V in C-PCM": 95.9}, "energy_without_thermal_terms_by_ωB97M-V_kJ_per_mol": 44.8, "centre": "Ge1", "centre's_charge": 0.81, "centre's_neighbours": [{"atoms": "Ge1–Si2", "group": "SiH₃, which leaves", "length_ang": 4.49, "bond_order": 0, "charge": -0.28}, {"atoms": "Ge1–O3", "group": "OH", "length_ang": 1.824, "bond_order": 0.73, "charge": -0.83, "hydrogen_bonds_accepted": 2, "angle_from_the_leaving_atom": 39}, {"atoms": "Ge1–H7", "group": "H", "length_ang": 1.538, "bond_order": 0.94, "charge": -0.11, "angle_from_the_leaving_atom": 87}, {"atoms": "Ge1–H8", "group": "H", "length_ang": 1.538, "bond_order": 0.94, "charge": -0.11, "angle_from_the_leaving_atom": 87}, {"atoms": "Ge1–H9", "group": "H", "length_ang": 1.534, "bond_order": 0.95, "charge": -0.1, "angle_from_the_leaving_atom": 143}]}, {"point": "saddle 2", "what": "Between the two ends of its descents, H13 moves from O3 to Si2.", "unstable_mode_per_cm": "1190i", "that_mode_mostly_changes": ["O3–H13", "Si2–H13"], "free_energy_at_25_C_kJ_per_mol": {"ωB97M-V": 109.7, "PBE0-D3(BJ)": 106.6, "r²SCAN-D4": 98.0, "LC-ωPBE-D3(BJ)": 121.3, "CCSD(T)": 114.6, "ωB97M-V in C-PCM": 102.5}, "energy_without_thermal_terms_by_ωB97M-V_kJ_per_mol": 70.1, "centre": "Ge1", "centre's_charge": 0.79, "centre's_neighbours": [{"atoms": "Ge1–Si2", "group": "SiH₃, which leaves", "length_ang": 4.162, "bond_order": 0, "charge": 0.01}, {"atoms": "Ge1–O3", "group": "OH", "length_ang": 1.799, "bond_order": 0.8, "charge": -0.89, "hydrogen_bonds_accepted": 2, "angle_from_the_leaving_atom": 42}, {"atoms": "Ge1–H7", "group": "H", "length_ang": 1.543, "bond_order": 0.93, "charge": -0.12, "angle_from_the_leaving_atom": 124}, {"atoms": "Ge1–H8", "group": "H", "length_ang": 1.544, "bond_order": 0.93, "charge": -0.12, "angle_from_the_leaving_atom": 66}, {"atoms": "Ge1–H9", "group": "H", "length_ang": 1.543, "bond_order": 0.93, "charge": -0.12, "angle_from_the_leaving_atom": 124}], "other_changing_bonds": [{"atoms": "Si2–H13", "length_ang": 1.831, "bond_order": 0.56}, {"atoms": "O3–H13", "length_ang": 1.245, "bond_order": 0.39}]}, {"point": "the products' complex", "molecules": "GeH₃O⁻ + SiH₄ + 3 H₂O", "free_energy_at_25_C_kJ_per_mol": {"ωB97M-V": 17.0, "PBE0-D3(BJ)": 30.2, "r²SCAN-D4": 19.0, "LC-ωPBE-D3(BJ)": 24.0, "CCSD(T)": 20.0, "ωB97M-V in C-PCM": 18.0}, "energy_without_thermal_terms_by_ωB97M-V_kJ_per_mol": -22.1, "centre": "Ge1", "centre's_charge": 0.78, "centre's_neighbours": [{"atoms": "Ge1–Si2", "group": "SiH₄, which leaves", "length_ang": 4.235, "bond_order": 0, "charge": 0.57}, {"atoms": "Ge1–O4", "group": "O", "length_ang": 1.773, "bond_order": 0.88, "charge": -0.98, "hydrogen_bonds_accepted": 3}, {"atoms": "Ge1–H7", "group": "H", "length_ang": 1.551, "bond_order": 0.92, "charge": -0.14}, {"atoms": "Ge1–H8", "group": "H", "length_ang": 1.551, "bond_order": 0.91, "charge": -0.15}, {"atoms": "Ge1–H9", "group": "H", "length_ang": 1.55, "bond_order": 0.92, "charge": -0.14}], "imaginary_modes_counted_as_real_per_cm": ["39i", "5i"]}], "barrier": {"at_25_C_kJ_per_mol": {"ωB97M-V": 112.9, "PBE0-D3(BJ)": 113.7, "r²SCAN-D4": 115.6, "LC-ωPBE-D3(BJ)": 128.0, "CCSD(T)": 123.3, "ωB97M-V in C-PCM": 108.7}, "range_over_the_methods_kJ_per_mol": 19.3, "that_range_as_percent_of_ωB97M-V's_barrier": 17, "by_ωB97M-V_it_runs": "from the separate reactants to saddle 1", "its_parts_by_ωB97M-V_kJ_per_mol": {"energy_in_a_vacuum": 11.4, "the_continuum": 46.2, "zero_point_energy": 8.6, "thermal_enthalpy": 0.7, "minus_T_times_entropy": 46.0}, "the_same_rise_by_the_structures'_B3LYP-D4_kJ_per_mol": 129.3}, "rates": [{"celsius": 25, "barrier_by_ωB97M-V_kJ_per_mol": 112.9, "log10_of_the_rate_per_second_with_1_mol_per_L_of_etchant": {"ωB97M-V": -7.0, "PBE0-D3(BJ)": -7.1, "r²SCAN-D4": -7.5, "LC-ωPBE-D3(BJ)": -9.6, "CCSD(T)": -8.8, "ωB97M-V in C-PCM": -6.3}, "log10_of_the_dilute_rate_constant_from_the_separate_reactants_by_ωB97M-V_L_per_mol_s": -7.0}, {"celsius": 80, "barrier_by_ωB97M-V_kJ_per_mol": 121.4, "log10_of_the_rate_per_second_with_1_mol_per_L_of_etchant": {"ωB97M-V": -5.1, "PBE0-D3(BJ)": -5.2, "r²SCAN-D4": -5.5, "LC-ωPBE-D3(BJ)": -7.3, "CCSD(T)": -6.6, "ωB97M-V in C-PCM": -4.5}}], "net_reaction": {"about": "That bond's reaction with the neutral reagent, between separate molecules in the continuum with no explicit water, each at 1 mol/L but for water, which is pure. Against eight measured equilibria, ωB97M-V's net reactions are 28 kJ/mol (109%) too favourable for the four in which HF replaces a borate's OH, and 6 (47%) off on average for the rest.", "smiles": "O + [SiH3][GeH3] >> [OH][GeH3] + [SiH4]", "free_energy_at_25_C_kJ_per_mol": {"ωB97M-V": -11.3, "PBE0-D3(BJ)": 3.7, "r²SCAN-D4": -5.9, "LC-ωPBE-D3(BJ)": -3.1, "CCSD(T)": -4.5, "ωB97M-V in C-PCM": -10.2}, "energy_without_thermal_terms_by_ωB97M-V_kJ_per_mol": 4.8}, "starts_in_the_search": 8899, "series": ["Ge–SiH₃, with H or SiH₃ on the centre, in which what changes is the number of SiH₃ groups on the centre", "Ge–SiH₃, with H or OH on the centre, in which what changes is the number of OH groups on the centre", "Ge–SiH₃, with H or F on the centre, in which what changes is the number of F groups on the centre", "MH₃–M′H₃, in which what changes is the elements M and M′", "GeH₃–SiH₃ with each etchant"], "structures_ang": {"the separate cluster": ["Si -0.064 -1.006 -0.659", "Ge 0.063 0.990 0.649", "H -1.444 -1.201 -1.174", "H 0.865 -0.924 -1.816", "H 0.305 -2.189 0.162", "H -0.323 2.220 -0.197", "H 1.495 1.201 1.182", "H -0.896 0.911 1.854"], "the reactants' complex": ["Ge -2.463 -0.959 -0.104", "Si -1.536 0.938 1.011", "O 1.238 -2.088 0.616", "O 2.157 0.074 -0.524", "O 2.293 2.124 1.080", "O 0.447 0.451 -2.460", "H -1.438 -1.615 -1.053", "H -3.692 -0.550 -0.941", "H -2.911 -2.023 0.920", "H -2.566 1.538 1.900", "H -1.105 1.966 0.032", "H -0.372 0.543 1.843", "H 0.429 -2.300 0.127", "H 1.600 -1.251 0.163", "H 3.029 -0.120 -0.896", "H 1.761 1.874 1.848", "H 2.248 1.317 0.460", "H 1.121 0.297 -1.712", "H -0.240 -0.214 -2.309"], "saddle 1": ["Ge 0.275 -1.122 -0.759", "Si -1.392 -2.119 1.549", "O 0.530 2.875 0.033", "O 1.806 1.926 -2.296", "O -0.695 1.217 1.857", "O 1.396 -0.787 -2.290", "H -0.915 -0.224 -1.113", "H 0.089 -2.638 -0.924", "H 1.296 -0.610 0.258", "H -2.472 -2.877 0.794", "H -0.583 -3.303 2.053", "H -2.173 -1.819 2.823", "H 1.184 3.343 0.574", "H 1.669 0.946 -2.328", "H 1.351 2.213 -1.475", "H -1.588 1.525 2.077", "H -0.816 0.265 1.615", "H 0.948 -1.060 -3.106", "H 0.090 2.249 0.658"], "intermediate 1": ["Ge 2.566 1.011 -0.941", "Si -0.187 0.081 2.483", "O 0.956 0.226 -0.595", "O -1.440 0.939 -1.653", "O -0.020 -2.326 -1.162", "O -2.502 -1.195 -0.224", "H 3.653 0.240 -0.173", "H 2.495 2.481 -0.492", "H 2.721 0.876 -2.460", "H -0.652 1.241 3.362", "H 0.364 -0.792 3.608", "H -1.555 -0.613 2.396", "H 0.713 0.239 0.392", "H -1.674 1.816 -1.316", "H -2.228 -0.389 -0.724", "H -0.928 -2.114 -0.862", "H 0.451 -1.474 -1.018", "H -2.207 -1.016 0.688", "H -0.525 0.767 -1.309"], "saddle 2": ["Ge 1.186 -2.161 0.190", "Si 1.532 1.497 -1.765", "O 0.283 -0.607 0.100", "O -2.919 0.798 1.643", "O -2.266 -0.689 -0.657", "O -0.197 0.707 2.360", "H 0.258 -3.301 -0.278", "H 2.418 -2.057 -0.734", "H 1.627 -2.394 1.650", "H 0.676 1.958 -2.925", "H 1.902 2.823 -1.138", "H 2.819 1.149 -2.480", "H 0.807 0.231 -0.658", "H -2.810 0.301 0.802", "H -1.998 0.848 1.985", "H -2.316 -0.186 -1.483", "H -1.292 -0.683 -0.411", "H 0.259 1.557 2.278", "H 0.033 0.210 1.519"], "the products' complex": ["Ge 0.017 -1.983 0.066", "Si 0.575 1.312 2.667", "O -1.297 -1.045 -3.320", "O -0.374 -0.568 -0.927", "O -1.927 1.281 0.062", "O 1.656 0.920 -1.635", "H 0.130 -3.244 -0.830", "H 1.367 -1.769 0.798", "H -1.089 -2.221 1.126", "H -0.321 2.477 2.868", "H 1.244 1.418 1.349", "H 1.607 1.304 3.736", "H 1.951 1.360 -0.825", "H -0.209 0.057 2.738", "H -0.552 -1.408 -3.820", "H -1.419 2.100 -0.022", "H -0.928 -0.882 -2.389", "H -1.314 0.559 -0.303", "H 0.883 0.334 -1.339"]}, "run_times": ["search by a learned potential (OrbMol-v2) plus a model of solvation, 2 runs (11 to 19 atoms): 298 to 1,239 s each on 16 vCPUs (AMD EPYC).", "convergence of saddles, with the descents to their ends, by B3LYP-D4 in C-PCM water, in PySCF, 4 runs (19 atoms): 419 to 1,301 s each on 4 vCPUs (AMD EPYC).", "relaxation of the lowest candidates by B3LYP-D4 in C-PCM water, in PySCF, 8 runs (3 to 19 atoms): 14 to 359 s each on 4 vCPUs (AMD EPYC).", "vibrations by B3LYP-D4 in C-PCM water, in PySCF, 5 runs (19 atoms): 199 to 272 s each on 16 vCPUs (AMD EPYC, Intel Xeon).", "search by a learned potential (OrbMol-v2) plus a model of solvation, 4 runs (3 to 8 atoms): 10 to 20 s each on 4 vCPUs (AMD EPYC).", "vibrations by B3LYP-D4 in C-PCM water, in PySCF, 5 runs (3 to 11 atoms): 7 to 101 s each on 4 vCPUs (AMD EPYC).", "def2-TZVPD single points in PySCF, in four functionals in SMD water, and in ωB97M-V also in C-PCM and a vacuum, 10 runs (3 to 19 atoms): 18 to 323 s each on 4 vCPUs (AMD EPYC, Intel Xeon)."]}